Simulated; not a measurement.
{"formula": "Ag3VS4", "space_group": "Pmn2_1", "property": "effective masses", "method": {"name": "r²SCAN without spin–orbit coupling or phonons, as the bare bands' conductivity masses, averaged over each edge's carriers at 300 K", "program": "The DFT code and BoltzTraP2 26.3.1"}, "notes": ["A carrier's mass is the harmonic mean over directions.", "The distance to the next band is the least at one k-point, among the states within 0.1 eV of the edge.", "Coordinates of k are in the reciprocal axes of the conventional cell.", "The remaining notes are on the crystal's structure and ground state.", "r²SCAN puts Cu's and Ag's filled d levels too high, so such a compound's gap is typically 0.6 to 1.1 eV too narrow, and can close."], "caution": "Some of these results are doubtful; see the notes after them.", "structure": {"cell": {"a": 7.736, "b": 6.824, "c": 6.692}, "sites": [["Ag", "2a", 0, 0.1507, 0], ["Ag", "4b", 0.2487, 0.3221, 0.4933], ["V", "2a", 0, 0.8218, 0.5137], ["S", "2a", 0, 0.1193, 0.626], ["S", "2a", 0, 0.8242, 0.1921], ["S", "4b", 0.2309, 0.6716, 0.6204]], "relaxed_in": "r²SCAN", "starting_structure": "a calculated one from the Alexandria database"}, "values": {"electron_mass_mₑ": 2.3, "electron_masses_by_direction_mₑ": {"along c": 1.3, "along b": 2.8, "along a": 5.0}, "electron_density_of_states_mass_mₑ": 6.4, "effective_density_of_conduction_states_at_300_K_per_cm3": 4.1e+20, "conduction_bottom_at": "zone-boundary point k = (0.5, 0.5, 0.5)", "distance_to_the_next_conduction_band_eV": 0.0, "hole_mass_mₑ": 0.87, "hole_masses_by_direction_mₑ": {"along b": 0.71, "along a": 0.75, "along c": 1.4}, "hole_density_of_states_mass_mₑ": 0.91, "effective_density_of_valence_states_at_300_K_per_cm3": 2.2e+19, "valence_top_at": "zone-boundary point k = (0, 0.5, 0)", "distance_to_the_next_valence_band_eV": 0.44}, "ground_state": {"method": "r²SCAN", "program": "dft", "energy_above_hull_meV_per_atom": 0, "magnetic_order": "none"}, "notes_on_the_results": {"notes": ["Two bands meet at the conduction bottom.", "The gap of these bands, 0.82 eV, is well under HSE06's with spin–orbit coupling, 1.39, so their edges may be other states than the real ones, or have other shapes."], "on_the_method": {"known_error": "These bands' gap is far from HSE06's, which our tests don't cover, and a light band's mass can then be off by a factor of two or more."}}, "run_times": {"this_property": ["r²SCAN single point with band energies, 5 runs (16 atoms, 72 k-points): from 15 s (bands at 36 k-points) to 49 s (bands at 320 k-points) on 16 vCPUs (AMD EPYC), summing to 3.1 min.", "r²SCAN single point with band energies, 2 runs (16 atoms, 72 k-points): 22 s (bands at 1 k-point) and 29 s (bands at 7 k-points) on 4 vCPUs (AMD EPYC).", "BoltzTraP2, band interpolation and Boltzmann transport (16 atoms, 6 bands, 474 irreducible k-points): 10 s on 4 vCPUs (Intel Xeon).", "Together these used 54 vCPU-minutes."]}}